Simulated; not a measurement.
{"formula": "Ba6PdAg2", "space_group": "P2_1/c", "property": "Bader charges", "method": {"name": "r²SCAN, with Bader's analysis of the density", "program": "our DFT code", "known_error": "In our tests on over 100 crystals, our DFT code's and VASP's mean charges of an element differed by 0.01 e in the median, and by about 0.3 e at most, in perchlorates, where our DFT code's match a calculation with all the electrons."}, "notes": ["Sites are numbered by element in the order of the structure's list, and are given only where an element's atoms differ by 0.05 e or more.", "A Bader charge is not an oxidation state: in a salt it's usually smaller, and in an alloy it also counts how the atoms share the space.", "Our own script averages the atoms' charges, and gives any maximum of the density on a bond between two like atoms of a non-metal or metalloid to those atoms."], "caution": "Some of these results are doubtful; see the notes after them.", "values": {"mean_charges_e": null}, "structure": {"cell": {"a": 7.948, "b": 8.797, "c": 13.983, "beta": 122.32}, "sites": [["Ba", "4e", 0.0983, 0.0423, 0.2455], ["Ba", "4e", 0.2392, 0.6871, 0.0722], ["Ba", "4e", 0.3871, 0.1748, 0.0647], ["Pd", "2a", 0, 0, 0], ["Ag", "4e", 0.312, 0.1124, 0.7593]], "relaxed_in": "r²SCAN", "starting_structure": "a calculated one from the Alexandria database"}, "ground_state": {"method": "r²SCAN", "program": "our DFT code", "energy_above_hull_meV_per_atom": 14, "magnetic_order": "ferromagnetic", "kind_of_order_is_decided_in_this_method": false}, "notes_on_the_results": {"notes": ["A run for this analysis departs from the ground state's: a moment differs by 0.37 μB. So one of the two isn't converged, or they are in different states. For that reason its figures, which follow, don't count as the crystal's values.", "Bader charges, in e, as each element's mean: Ba +0.82, Pd −1.71 and Ag −1.62.", "Where an element's atoms differ, their charges by site are: Ba1 +0.80, Ba2 +0.82 and Ba3 +0.85.", "The atoms' regions have mean volumes, in Å³, of: Ba 43.8, Pd 41.9 and Ag 54.3.", "The remaining notes are on the crystal's structure and ground state.", "The magnetic order is undecided, since a rougher run with opposed spins, which are slight within the atomic spheres, ended near or below parallel spins and wasn't followed up. DFT often gives a metal weak moments that the real one lacks, so this one's may not be real.", "In its magnetic order, a distortion shifts atoms by up to 0.02 Å, which is averaged out in the structure that is given."]}, "run_times": {"this_property": ["Our DFT code, r²SCAN single point with Bader charges (18 atoms, 120 k-points, spin-polarised): 11 min on 32 vCPUs (AMD EPYC)."]}}